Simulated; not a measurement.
{"formula": "SrSiO3", "space_group": "C2/c", "property": "point defect", "of": {"defect": "Si vacancy", "site": ["Si", "8f", 0.1239, 0.4579, 0.2463]}, "method": {"name": "r²SCAN supercell at one k-point, searched from several starting structures in PBEsol, corrected for its size, and set against HSE06's band edges", "program": "VASP 6.6.1, with our DFT code for the band edges and the permittivity, and pydefect 0.10.1 for the correction", "known_error": "This sort of defect wasn't checked systematically, but donors' levels deeper than 0.1 eV were 0.4 eV from measured ones on average, and anion vacancies' 0.6 eV; formation energies were 0.5 eV off for Schottky and Frenkel pairs, nearly all in halides, and a like calculation of neutral oxygen vacancies was 0.8 eV off."}, "notes": ["Each charge's spin was chosen at a k-point that splits degenerate levels, and in PBEsol unless another came close there, so a higher one may be the true one. Only the nearest neighbours are listed, so longer bonds may be left out.", "The remaining notes are on the crystal's structure and ground state.", "The gap in r²SCAN is typically 20 to 30% too narrow, by our tests."], "caution": "Some of these results are doubtful; see the notes after them.", "structure": {"cell": {"a": 12.346, "b": 7.152, "c": 10.892, "beta": 111.61}, "sites": [["Sr", "4c", 0.25, 0.25, 0], ["Sr", "8f", 0.0869, 0.2404, 0.4991], ["Si", "4e", 0, 0.8316, 0.25], ["Si", "8f", 0.1239, 0.4579, 0.2463], ["O", "4e", 0, 0.3686, 0.25], ["O", "8f", 0.0472, 0.0654, 0.8892], ["O", "8f", 0.1067, 0.3105, 0.7482], ["O", "8f", 0.127, 0.4079, 0.105], ["O", "8f", 0.2224, 0.4059, 0.3846]], "relaxed_in": "r²SCAN", "starting_structure": "a measured one from the Crystallography Open Database"}, "values": {"stable_charges": null, "transition_levels": null, "formation_energy_with_fermi_level_at_valence_band_top_eV": null, "formation_energy_with_fermi_level_in_mid_gap_eV": null}, "ground_state": {"method": "r²SCAN", "program": "our DFT code", "energy_above_hull_meV_per_atom": 0, "magnetic_order": "none"}, "notes_on_the_results": {"notes": ["Charges from +2 to −4 were calculated, in a supercell of 90 atoms whose images lie 10.9 Å apart. There, at one mean-value k-point, away from Γ, VASP relaxed 66 defect structures with PBEsol, and then, with r²SCAN, the best at each charge that the defect held. A relaxation stops, often at its first step in the second functional, once it is predicted to gain under 4 meV more in the first or 8 meV in the second, and that gain is counted. One that runs out of steps may have up to 50 meV left. The size correction (after Kumagai and Oba) uses a static permittivity of 6.4 to 7.6 by axis. Of two sites it is on the one that is lowest at a charge of −4, by 0.22 eV in PBEsol. Its other charges were started only there, and on another site its levels may differ.", "The band edges are HSE06's, by our DFT code, 6.4 eV apart. Aligned by the mean electrostatic potential, HSE06's valence-band top lies 0.80 eV below r²SCAN's, and its conduction-band bottom 0.29 eV above r²SCAN's, whose gap is 5.32 eV with the supercell's settings. Unless it is said below, a deep level stays put while those edges move, so its depth changes by that edge's shift.", "The defect's levels aren't settled, since at a charge of −3 a run didn't finish or didn't settle.", "The study goes on without counting those runs of the defect, so none of the numbers below is settled. As the Fermi level rises through the gap, the defect's charge goes from +2 to +1, then 0, then −1, then −3, then −4. (+2/+1) lies 0.45 eV above the valence-band top and 5.97 eV below the conduction-band bottom. (+1/0) lies 1.38 eV above the valence-band top and 5.04 eV below the conduction-band bottom. (0/−1) lies 2.78 eV above the valence-band top and 3.64 eV below the conduction-band bottom. (−1/−3) isn't settled: it comes out 4.06 eV above the valence-band top and 2.36 eV below the conduction-band bottom, but would move towards the trapped hole's level by as much as that one is too deep, divided by its change of charge. The crossing (−1/−4) doesn't depend on that, and lies 4.52 eV above the valence-band top. (−3/−4) lies 5.45 eV above the valence-band top and 0.97 eV below the conduction-band bottom: its hole traps itself on a single O (one with 3 Sr neighbours). That comes from the closed shell's own orbital, counted from the band edge, which avoids the self-interaction that spreads such a carrier. This level moves with that edge, so HSE06's shift is no part of its depth.", "At a charge of −4, its 4 nearest O (at first 1.59 to 1.67 Å away) move by 0.5 to 0.7 Å outwards. At a charge of −1, with one unpaired electron and 97% of the atoms' spin on two O, one O atom nearby moves 2.2 Å, into the empty site, and then has 1 O at 1.35 Å. At a charge of 0, with two unpaired electrons and 91% of the atoms' spin on two O, one O atom nearby moves 1.1 Å, and then has 1 O at 1.23 Å, while one other O atom moves 0.6 Å. At a charge of +1, with one unpaired electron and 95% of the atoms' spin on four O, one O atom nearby moves 1.0 Å, and then has 1 O at 1.22 Å, while one other O atom moves 0.9 Å. At a charge of +2, one O atom nearby moves 1.5 Å, into the empty site, and then has 2 O at 1.42 to 1.46 Å, while one other O atom moves 1.4 Å towards the site, and 4 atoms have between them formed 3 O–O bonds of 1.42 to 1.46 Å. At a charge of −3 the defect has the trapped hole. 89% of its orbital is on one O. The O's 3 bonds to Sr, of 2.19 to 2.30 Å, lengthen by 0.16 Å.", "Formation energy, not settled: 4.09 eV with the Fermi level in mid-gap (2.69 eV at the valence-band top and −4.81 eV at the conduction-band bottom), under the conditions of growth that favour the defect most, with a chemical potential, counted from the element at 0 K, of −7.43 eV for Si, in equilibrium with O₂ gas at 1000 K and 1 bar and solid Sr₂SiO₄ from the Materials Project. Under the conditions that favour it least, it costs 7.43 eV more. Where the energy is below zero, the defect would form until it had moved the Fermi level.", "At a charge of 0 the defect can capture an electron from the conduction-band bottom, which frees 3.64 eV. Its luminescence isn't settled, since its levels aren't, so these numbers are only for information. The atoms then rearrange, by 9.4 amu^½ Å in mass-weighted distance, and give 1.58 eV to phonons, so the emission peaks at 2.05 eV. Of that relaxation, 0.41 eV is the correction for the cell's size, mostly for the ions' polarisation beyond it. The motion and its forces are only those within the cell. An atom moves by 1.5 Å or more, so that distance is too long if a like site lies nearer. By the forces that set off that motion, the phonons' mean energy is 106 meV, and so the Huang–Rhys factor is 15. That makes the band 0.96 eV wide at half its height in the cold, and 0.98 eV at 300 K. The two states' parabolas cross 0.66 eV up, which is the classical barrier to capture without light. Any error in HSE06's gap passes into these energies.", "At a charge of 0 at least one starting structure didn't settle, or rearranged the whole cell, and is left out. At a charge of −2 or above, the vacancy's holes can bond the anions around it in many ways. So further starting structures brought those anions together, or moved one towards the empty site. The most promising new structures, if any, were also relaxed in r²SCAN, and count where it finds them clearly lower. A still lower one isn't ruled out."]}, "run_times": {"this_property": ["Our DFT code, r²SCAN single point (30 atoms, 24 k-points): 13 s on 4 vCPUs (AMD EPYC).", "Our DFT code, HSE06 single point with band energies (30 atoms, 15 k-points, bands at 1 k-point): 87 s on 16 vCPUs (AMD EPYC).", "Our DFT code, r²SCAN single point with band energies (30 atoms, 48 k-points, bands at 4 k-points): 8 s on 16 vCPUs (AMD EPYC).", "Our DFT code, r²SCAN DFPT Γ-point phonons, permittivity and Born charges with their ground state (30 atoms, 24 k-points, further k-points of its own for the field's response): 66 s on 16 vCPUs (AMD EPYC).", "pydefect, finite-size charge corrections, 67 runs: 2 to 4 s each on 4 vCPUs, summing to 2.9 min.", "Its runs, timed or not, include those on the perfect crystal, and any on an element, but not those behind its hull of competing phases."]}}